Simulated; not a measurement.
{"formula": "ScTi2In", "space_group": "Ama2", "property": "relaxed structure and formation energy", "method": {"name": "r²SCAN", "program": "dft", "known_error": "On alloys and other crystals with few anions or none in our tests, it missed measured formation enthalpies by 0.05 eV per atom and volumes by 1.5% on average. Its competing phases and elements may have used any of our builds. Put on one zero, their energies agreed within 0.13 meV per atom in nine of ten, but about one magnetic run in fifty ended in another state."}, "notes": ["A learned potential took the relaxation's first steps, and DFT finished it. No distortion of lower symmetry was looked for, except any that an order of spins or orbitals brings, so the crystal may be unstable against one.", "The hull is built from a list of measured and predicted phases of these elements, in the same method. Most of those were relaxed by a learned potential and then loosely by DFT, which in a few left the potential's cell as it was.", "In our tests the cohesive energies of 22 transition metals missed by 0.4 eV per atom on average, and a compound carries its elements' errors in proportion.", "The states at the Fermi level are averaged over about 0.1 eV.", "A label such as Ti1 counts that element's sites, in the structure's order.", "The formation energy is relative to hcp Sc (ferromagnetic in r²SCAN, unlike the real metal; the moments lower that metal by about 40 meV per Sc atom), ω-Ti (lower in r²SCAN than its usual form) and tetragonal In.", "Our list of phases has no other structure of this formula, so none was compared.", "r²SCAN can give a metal moments that are too large, or that the real one lacks, and can choose the wrong order."], "structure": {"cell": {"a": 4.913, "b": 10.195, "c": 6.425}, "sites": [["Sc", "4b", 0.25, 0.1028, 0], ["Ti", "4b", 0.25, 0.1014, 0.5051], ["Ti", "4b", 0.25, 0.3605, 0.7652], ["In", "4b", 0.25, 0.3416, 0.2515]], "relaxed_in": "r²SCAN", "before_relaxation": {"source": "a calculated one from the Open Quantum Materials Database", "space_group": "Ama2", "cell": {"a": 4.879, "b": 10.418, "c": 6.155}, "sites": [["Sc", "4b", 0.25, 0.0905, 0], ["Ti", "4b", 0.25, 0.0813, 0.4957], ["Ti", "4b", 0.25, 0.341, 0.7643], ["In", "4b", 0.25, 0.3336, 0.2505]]}}, "values": {"formation_energy_eV_per_atom": -0.245, "energy_above_hull_meV_per_atom": 33, "cohesive_energy_eV_per_atom": 4.19, "band_gap_eV": 0.0, "states_at_fermi_level_per_eV_per_atom": 0.44, "unenhanced_sommerfeld_coefficient_mJ_per_K2_per_mol_of_atoms": 1.03, "density_g_per_cm3": 5.27, "volume_Å3_per_atom": 20.11, "magnetic_order": "ferromagnetic", "kind_of_order_is_decided_in_this_method": true, "net_moment_μB_per_formula_unit": 3.82, "dimensions_of_bonding": 3, "is_polar": true, "nearest_neighbours_Å": {"Ti–Ti": 2.9, "Sc–In": 2.92}, "neighbours": {"Sc": "4 In (1 at 2.92, 2 at 2.98 and 1 at 3.11 Å), 6 Ti at 3.00 to 3.24 Å and 2 Sc at 3.23 Å [anticuboctahedron]", "Ti1": "6 Ti at 2.90 to 3.21 Å, 4 In (1 at 2.94, 2 at 2.98 and 1 at 3.09 Å) and 2 Sc at 3.18 and 3.24 Å [anticuboctahedron]", "Ti2": "4 Ti (1 at 2.90, 2 at 2.93 and 1 at 3.13 Å), 4 Sc (1 at 3.00, 2 at 3.01 and 1 at 3.03 Å) and 4 In (1 at 3.13, 2 at 3.21 and 1 at 3.31 Å)", "In": "4 Sc (1 at 2.92, 2 at 2.98 and 1 at 3.11 Å) and 8 Ti at 2.94 to 3.31 Å [anticuboctahedron]"}, "lowest_mixture_of_other_formulas": [{"formula": "ScIn", "space_group": "P4/mmm", "share_of_atoms": 0.5, "formation_energy_eV_per_atom": -0.556, "structure_is_from": "the Materials Project"}, {"formula": "Ti", "share_of_atoms": 0.5}], "energy_above_that_mixture_meV_per_atom": 33}, "run_times": {"relaxation_and_ground_state": ["The learned potential PET-MAD, first guess at the structure, which DFT may not use (8 atoms): 13 s on 4 vCPUs (AMD EPYC).", "r²SCAN single point, 6 runs (8 atoms): from 24 s (256 k-points, light settings) to 50 s (256 k-points, spin-polarised, light settings) on 4 vCPUs (Intel Xeon), summing to 3.7 min.", "r²SCAN single point, 12 runs (spin-polarised): from 16 s to 79 s (both of those: 16 atoms, 128 k-points, light settings) on 16 vCPUs (Intel Xeon), summing to 7.7 min.", "r²SCAN relaxation, 2 runs (spin-polarised): 48 s (8 atoms, 252 k-points, 7 steps) and 49 s (16 atoms, 120 k-points, 6 steps) on 16 vCPUs (Intel Xeon).", "r²SCAN single point with band energies (8 atoms, 576 k-points, bands at 250 k-points, spin-polarised): 61 s on 16 vCPUs (Intel Xeon).", "Together these used 3.0 vCPU-hours."]}}